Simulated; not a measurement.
{"formula": "VIrGe", "space_group": "F-43m", "property": "phonon spectrum", "method": {"name": "harmonic phonons by finite displacements in r²SCAN", "program": "The DFT code for the forces and phonopy 4.13 for the interpolation, with our own scripts for the force constants and sums", "known_error": "In our tests of r²SCAN on insulators without moments, the highest optical frequency at Γ, without any longitudinal shift, was typically 1.3% from the measured one (91 crystals) and the entropy at 298 K 1.2% (62), with nine in ten within about 6 and 4%, but one soft polar mode was 30% too low."}, "notes": ["The force constants are from frozen waves at 8 distinct wavevectors, on a superlattice that is at least 16 Å across.", "The LO–TO splitting is from Born charges and ε∞ found by perturbation theory with r²SCAN.", "The optical frequencies at Γ are without the shift of the longitudinal modes.", "The sums over the modes are given whether or not the crystal survives to each temperature, and leave out anharmonicity and thermal expansion.", "An instability between the calculated wavevectors could be missed, as could a weak one to a uniform strain.", "The Debye temperature is that of a Debye spectrum with the same mean frequency, and can lie far from the usual one, which rests on the sound waves.", "The dispersion's lines are in the reciprocal axes of the conventional cell, and run from Γ up to the wave that doubles the primitive cell. A point with * is interpolated, which is least sure for the lowest branches, and can make a real mode imaginary. At ζ = 0 the longitudinal modes have their shift for that direction.", "The values leave out spin–orbit coupling.", "The remaining notes are on the crystal's structure and ground state.", "In an intermetallic compound, boride, carbide or silicide of a transition metal, the gap in r²SCAN can be too wide as well as too narrow."], "values": {"has_imaginary_modes": false, "highest_frequency_cm-1": 311, "optical_frequencies_at_gamma_cm-1": [219, 219, 219, 235, 235, 235], "highest_longitudinal_frequency_at_gamma_cm-1": 290, "frequencies_at_zone_boundary_cm-1": {"L": [97, 97, 174, 218, 218, 222, 252, 252, 308], "X": [111, 111, 174, 189, 206, 206, 288, 288, 305]}, "dispersion_cm-1": {"(ζ, 0, 0)": {"ζ = 0": [0, 0, 0, 219, 219, 219, 235, 235, 290], "ζ = 1/4*": [41, 41, 72, 214, 221, 221, 242, 242, 293], "ζ = 1/2": [77, 77, 131, 200, 216, 216, 263, 263, 299], "ζ = 3/4*": [102, 102, 172, 184, 210, 210, 281, 281, 304], "ζ = 1": [111, 111, 174, 189, 206, 206, 288, 288, 305]}, "(ζ, ζ, 0)": {"ζ = 0": [0, 0, 0, 219, 219, 219, 235, 235, 290], "ζ = 1/4*": [45, 58, 103, 217, 219, 223, 238, 250, 298], "ζ = 1/2": [86, 112, 148, 201, 216, 224, 251, 281, 307], "ζ = 3/4*": [108, 126, 165, 178, 210, 220, 274, 289, 310], "ζ = 1": [111, 111, 174, 189, 206, 206, 288, 288, 305]}, "(ζ, ζ, ζ)": {"ζ = 0": [0, 0, 0, 219, 219, 219, 235, 235, 290], "ζ = 1/8*": [30, 30, 67, 220, 220, 221, 237, 237, 294], "ζ = 1/4": [61, 61, 123, 221, 221, 224, 244, 244, 302], "ζ = 3/8*": [86, 86, 160, 220, 220, 223, 250, 250, 307], "ζ = 1/2": [97, 97, 174, 218, 218, 222, 252, 252, 308]}}, "density_of_states": {"bin_width_cm-1": 20, "percent_of_modes": [0, 0, 1, 3, 7, 9, 4, 5, 6, 6, 17, 10, 7, 9, 6, 10]}, "mean_frequency_cm-1": 202, "mean_frequency_by_element_cm-1": {"V": 261, "Ir": 145, "Ge": 200}, "debye_temperature_of_the_mean_frequency_K": 387, "widest_gap_cm-1": 0, "zero_point_energy_meV_per_atom": 37.6, "vibrational_free_energy_meV_per_atom": {"50 K": 37, "100 K": 35, "200 K": 20, "298 K": -5, "600 K": -124, "1000 K": -340}, "vibrational_entropy_J_per_K_mol_atoms": {"50 K": 2.0, "100 K": 8.0, "200 K": 20.0, "298 K": 28.7, "600 K": 45.4, "1000 K": 58.0}, "isochoric_heat_capacity_J_per_K_mol_atoms": {"50 K": 4.7, "100 K": 13.2, "200 K": 20.7, "298 K": 22.9, "600 K": 24.4, "1000 K": 24.7}, "isochoric_specific_heat_at_298_K_J_per_g_K": 0.217, "mean_on_site_force_constant_N_per_m": {"V": 211, "Ir": 277, "Ge": 184}, "rms_displacement_along_one_axis_at_298_K_Å": {"V": 0.06, "Ir": 0.058, "Ge": 0.066}, "rms_displacement_along_one_axis_at_0_K_Å": {"V": 0.037, "Ir": 0.027, "Ge": 0.036}}, "structure": {"cell": {"a": 5.797}, "sites": [["V", "4a", 0, 0, 0], ["Ir", "4c", 0.25, 0.25, 0.25], ["Ge", "4b", 0.5, 0.5, 0.5]], "relaxed_in": "r²SCAN", "starting_structure": "a calculated one from the Alexandria database"}, "ground_state": {"method": "r²SCAN", "program": "dft", "energy_above_hull_meV_per_atom": 0, "magnetic_order": "none"}, "notes_on_the_results": {"notes": ["The zone's boundary is listed only where a wave doubles the cell. The softest mode there has 75% of its kinetic energy on Ir and 20% on Ge, and moves the atoms mostly across the wavevector. Ir moves furthest.", "The spectrum has no gap wider than 6 cm⁻¹."]}, "run_times": {"this_property": ["r²SCAN single point, 8 runs: from 7 s (3 atoms, 1,024 k-points) to 46 s (6 atoms, 512 k-points) on 4 vCPUs (AMD EPYC), summing to 4.2 min.", "r²SCAN single point, 16 runs (12 atoms, 256 k-points): 21 to 25 s each on 16 vCPUs (AMD EPYC), summing to 6.0 min.", "r²SCAN DFPT permittivity and Born charges with their ground state (3 atoms, 432 k-points, further k-points of its own for the field's response): 19 s on 4 vCPUs (AMD EPYC).", "phonopy, phonon spectrum and thermal properties from given force constants (3 atoms): 2 s on 4 vCPUs (Intel Xeon).", "phonopy, phonon density of states from given force constants (3 atoms): 2 s on 4 vCPUs (Intel Xeon).", "phonopy, phonon dispersion from given force constants (3 atoms): 2 s on 4 vCPUs (Intel Xeon).", "Together these used 1.9 vCPU-hours."]}}